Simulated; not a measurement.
{"formula": "TiCo2Pt", "space_group": "P4/mmm", "property": "plasma frequency and Fermi velocity", "method": {"name": "r²SCAN", "program": "The DFT code and BoltzTraP2 26.3.1", "known_error": "In our tests on 28 metals, its plasma frequencies missed the measured ones by 13% in the median and were mostly too high, most of all in the magnets Fe and FeSn, at 1.7 and 2.6 times the measured."}, "notes": ["BoltzTraP2 interpolated the bands from 356 irreducible k-points. The sums over the Fermi surface are at 300 K, without spin–orbit coupling. The plasma frequency is Drude's, unscreened. All electrons are taken to have one mean free path λ, which isn't calculated. Correlations that make electrons heavier are left out.", "These are the figures of the magnetic order that is given, and can change much with that order.", "The remaining notes are on the crystal's structure and ground state.", "r²SCAN puts the magnetic metals Cr, Fe and Co too low in energy beside many of their compounds, so one that has been made can seem unstable, most of all where that element is among its competing phases.", "r²SCAN can give a metal moments that are too large, or that the real one lacks, and can choose the wrong order."], "structure": {"cell": {"a": 3.692, "c": 3.787}, "sites": [["Ti", "1a", 0, 0, 0], ["Co", "2e", 0, 0.5, 0.5], ["Pt", "1c", 0.5, 0.5, 0]], "relaxed_in": "r²SCAN", "starting_structure": "a calculated one from the Alexandria database"}, "values": {"plasma_frequency_eV": 3.79, "rms_fermi_velocity_1e5_m_per_s": 3.48, "resistivity_times_mean_free_path_1e-16_ohm_m2": 14.5, "lowest_plasma_frequency_eV": 3.75, "highest_plasma_frequency_eV": 3.81, "resistivity_times_mean_free_path_along_best_axis_1e-16_ohm_m2": 13.7, "resistivity_times_mean_free_path_along_worst_axis_1e-16_ohm_m2": 14.9, "spin_polarisation_of_current_percent": -43}, "ground_state": {"method": "r²SCAN", "program": "dft", "energy_above_hull_meV_per_atom": 10, "magnetic_order": "ferrimagnetic"}, "notes_on_the_results": {"notes": ["The plasma frequency is 3.81 eV in the ab plane and 3.75 along c, with a root mean square of 3.79.", "The resistivity times λ is 14.9 × 10⁻¹⁶ Ω m² in the ab plane and 13.7 along c, with a harmonic mean of 14.5.", "The mean plasma frequency is 2.03 eV for the majority spin and 3.21 eV for the minority spin, which add in squares. In these sums the two spins have 0.03 and 0.56 states per eV and atom, with root-mean-square velocities of 8.47 and 3.02 × 10⁵ m/s. With one relaxation time, the current's spin polarisation is 43%, in favour of the minority spin."]}, "run_times": {"this_property": ["r²SCAN single point with band energies (4 atoms, 3,888 k-points, bands at 144 k-points, spin-polarised): 28 s on 4 vCPUs (AMD EPYC).", "r²SCAN single point with band energies, 2 runs (4 atoms, 3,888 k-points, spin-polarised): 13 s (bands at 356 k-points) and 14 s (bands at 320 k-points) on 16 vCPUs (AMD EPYC).", "BoltzTraP2, band interpolation and Boltzmann transport, 2 runs (4 atoms): 16 s (10 bands, 144 irreducible k-points) and 18 s (11 bands, 356 irreducible k-points) on 4 vCPUs (AMD EPYC).", "Together these used 11 vCPU-minutes."]}}